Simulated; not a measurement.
{"formula": "SrTi2F11", "space_group": "P-1", "property": "effective masses", "method": {"name": "r²SCAN without spin–orbit coupling or phonons, as the bare bands' conductivity masses, averaged over each edge's carriers at 300 K", "program": "The DFT code and BoltzTraP2 26.3.1"}, "notes": ["A carrier's mass is the harmonic mean over directions.", "The distance to the next band is the least at one k-point, among the states within 0.1 eV of the edge.", "The moments are held in their order, which a real crystal may have lost at 300 K. Another order, even of nearly the same energy, can halve or double a heavy mass.", "Values are capped at 50 mₑ. A heavier mass is only rough, and the interpolation's noise can make it far too light.", "The magnetic cell is 4 times as large as the crystal's primitive cell. That folds the bands, so the next band can be the same one, brought from another wavevector.", "The remaining notes are on the crystal's structure and ground state.", "Where the moments lie on non-metals, the gap in r²SCAN can be far narrower than a hybrid functional's.", "r²SCAN can choose the wrong magnetic order, or give one to a crystal that really has none."], "caution": "Some of these results are doubtful; see the notes after them.", "values": {"electron_mass_mₑ": "over 50", "electron_masses_by_direction_mₑ": {"at 11° from [101]": "over 50", "at 9° from [10−1]": "over 50", "at 4° from the normal to the ac plane": "over 50"}, "electron_density_of_states_mass_mₑ": 23, "effective_density_of_conduction_states_at_300_K_per_cm3": 2.7e+21, "distance_to_the_next_conduction_band_of_its_spin_eV": 0.0, "hole_mass_mₑ": "over 50", "hole_masses_by_direction_mₑ": {"at 18° from a": "over 50", "at 21° from c": "over 50", "at 18° from the normal to the ac plane": "over 50"}, "hole_density_of_states_mass_mₑ": 20, "effective_density_of_valence_states_at_300_K_per_cm3": 2.3e+21, "distance_to_the_next_valence_band_of_its_spin_eV": 0.0}, "structure": {"cell": {"a": 7.913, "b": 8.094, "c": 8.189, "alpha": 99.92, "beta": 114.27, "gamma": 112.61}, "sites": [["Sr", "2i", 0.4874, 0.2256, 0.7593], ["Ti", "2i", 0.0175, 0.8473, 0.1635], ["Ti", "2i", 0.3127, 0.6198, 0.6314], ["F", "1a", 0, 0, 0], ["F", "1g", 0, 0.5, 0.5], ["F", "2i", 0.0276, 0.3493, 0.7608], ["F", "2i", 0.1601, 0.092, 0.7807], ["F", "2i", 0.1831, 0.7955, 0.0791], ["F", "2i", 0.2551, 0.0255, 0.3978], ["F", "2i", 0.263, 0.3849, 0.0766], ["F", "2i", 0.2776, 0.3756, 0.5955], ["F", "2i", 0.3241, 0.6247, 0.4122], ["F", "2i", 0.3558, 0.8692, 0.6839], ["F", "2i", 0.3821, 0.2926, 0.2744], ["F", "2i", 0.3927, 0.67, 0.8881]], "relaxed_in": "r²SCAN", "starting_structure": "a calculated one from the Alexandria database"}, "ground_state": {"method": "r²SCAN", "program": "dft", "energy_above_hull_meV_per_atom": 49, "magnetic_order": "antiferromagnetic", "kind_of_order_is_decided_in_this_method": false}, "notes_on_the_results": {"notes": ["Electrons: 140 mₑ at 11° from [101], 3700 at 9° from [10−1] and 5300 at 4° from the normal to the ac plane, with a harmonic mean of 390. Their density-of-states mass, with all bands and valleys, is 22.6 mₑ. At the edge's own wavevector, the next band of its spin lies 0.01 eV higher. Among the states within 0.1 eV of the edge, that vertical distance falls to zero.", "Holes: 60 mₑ at 18° from a, 97 at 21° from c and 120 at 18° from the normal to the ac plane, with a harmonic mean of 85. Their density-of-states mass, with all bands and valleys, is 20.5 mₑ. At the edge's own wavevector, the next band of its spin lies 0.02 eV lower. Among the states within 0.1 eV of the edge, that vertical distance falls to zero.", "The gap of these bands, 1.90 eV, is well under HSE06's, 3.51, so their edges may be other states than the real ones, or have other shapes.", "The interpolation failed our checks on a uniform k-mesh of 45 points, so these masses are from one of 280, with any finer points near the band edges.", "The remaining notes are on the crystal's structure and ground state.", "The crystal's relaxation began in space group I4/mcm with 28 atoms in the primitive cell, and didn't keep that symmetry.", "Against the structure on which the magnetic orders were first compared, the lowest one's relaxation strains the crystal by up to 4.5% and shifts atoms by up to 0.99 Å.", "Relaxed from the crystal's structure, a start with parallel spins ends as low or lower, so the magnetic order is in doubt."], "on_the_method": {"known_error": "We have no test on magnets or on bands as narrow as its electrons' and holes', whose masses depend strongly on the functional, and whose real carriers often hop as small polarons."}}, "run_times": {"this_property": ["r²SCAN single point with band energies, 45 runs (112 atoms, 64 k-points, spin-polarised): from 3.9 min (bands at 2 k-points) to 13 min (bands at 80 k-points) on 16 vCPUs, summing to 6.8 h.", "BoltzTraP2, band interpolation and Boltzmann transport, 3 runs (112 atoms, 90 bands): from 6 s (163 irreducible k-points) to 14 s (23 irreducible k-points) on 4 vCPUs, summing to 32 s.", "Together these used 109 vCPU-hours."]}}